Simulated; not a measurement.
{"series": "Knocking F, kicked with any ligands of its own, off α-cristobalite SiO₂(101) with 4.9 single silanols per nm², along the normal, after a modification (added HF)", "what_changes": "the coverage, and with it the site", "about": "These values are gathered from the members' own records, and the series may have further members that aren't given here. A pair of members is compared in the methods that have both. The methods disagree on it if two put it in opposite orders, each by more than any stated margin, and it's otherwise too close to tell if one is within that margin. Signs are counted likewise. A percentage is null where the mean size is within the margin. Agreement between methods doesn't show that they're right.", "quantities": [{"quantity": "the least kick that takes it off, in eV", "methods_and_checks": ["Molecular dynamics in r²SCAN in VASP, on few k-points, with each threshold found to within 3%. Where surfaces are compared, each has one site, chosen for its few bonds to the host, and beside a foreign atom if any is. It needn't be the easiest site. A group's atoms all get the same velocity, and the threshold for a recoil of just one of them could be quite different. A sample was searched again in other functionals. Three thresholds in r²SCAN were checked against electron-beam damage. A threshold's largest part is the energy to free an atom, which was checked by 24 elements' cohesive energies, without zero-point or spin–orbit terms. In r²SCAN those are a mean of 0.36 eV (6%) off, and the differences between elements 0.51 eV (25%), of which 94% have the right sign. The three thresholds meet the marks that were set beforehand, and those differences miss theirs, of 20%. Neither check has a surface of this sort, so it's unchecked."], "members": [{"member": "1 in the cell, or 0.6 per nm²: F from atom 111, with 1 bond to Si", "r²SCAN": 8.45}, {"member": "6 in the cell, or 3.7 per nm²: HF from atom 107, with 0 bonds to the rest", "note": "FH(OH₂) leaves. Its own record lists doubts.", "r²SCAN": 1.33}, {"member": "8 in the cell, or 4.9 per nm²: F from atom 105, with 0 bonds to the rest", "note": "HF leaves. Its own record lists doubts.", "r²SCAN": 3.51}]}, {"quantity": "the frozen removal energy, in eV", "methods_and_checks": ["In VASP, on few k-points. The energy to take the kicked atoms far away with every atom frozen, theirs and the slab's, as single points on the r²SCAN structure. The slab and the free atoms are each neutral, and each the lowest that a few starting spins led to. The other methods start from r²SCAN's electronic states, and only rVV10 has long-range dispersion. Nothing relaxes, so it's more than a desorption energy. It can't be measured."], "members": [{"member": "1 in the cell, or 0.6 per nm²: F from atom 111, with 1 bond to Si", "r²SCAN": 7.15, "r²SCAN+rVV10": 7.2, "PBEsol": 7.46, "RPBE": 6.77, "HSE06": 7.01}, {"member": "6 in the cell, or 3.7 per nm²: HF from atom 107, with 0 bonds to the rest", "note": "Its own record lists doubts.", "r²SCAN": 1.33, "r²SCAN+rVV10": 1.41, "PBEsol": 1.38, "RPBE": 0.94, "HSE06": 1.23}, {"member": "8 in the cell, or 4.9 per nm²: F from atom 105, with 0 bonds to the rest", "note": "Its own record lists doubts.", "r²SCAN": 6.97, "r²SCAN+rVV10": 6.99, "PBEsol": 7.32, "RPBE": 6.69, "HSE06": 6.91}], "agreement": {"margin": 0.1, "all methods": {"on_each_member's_sign": {"agree": 3, "disagree": 0}, "on_each_pair's_order": {"agree": 2, "disagree": 0, "too_close_to_tell": 1}}, "r²SCAN+rVV10 against r²SCAN": {"on_each_member's_sign": {"agree": 3, "disagree": 0}, "on_each_pair's_order": {"agree": 3, "disagree": 0}, "mean_difference": 0.05, "mean_absolute_difference_as_percent_of_the_mean_size": 1.0, "mean_absolute_difference_in_changes_between_members_as_percent_of_their_mean_size": 1.0}, "PBEsol against r²SCAN": {"on_each_member's_sign": {"agree": 3, "disagree": 0}, "on_each_pair's_order": {"agree": 3, "disagree": 0}, "mean_difference": 0.237, "mean_absolute_difference_as_percent_of_the_mean_size": 4.6, "mean_absolute_difference_in_changes_between_members_as_percent_of_their_mean_size": 5.2}, "RPBE against r²SCAN": {"on_each_member's_sign": {"agree": 3, "disagree": 0}, "on_each_pair's_order": {"agree": 2, "disagree": 0, "too_close_to_tell": 1}, "mean_difference": -0.35, "mean_absolute_difference_as_percent_of_the_mean_size": 6.8, "mean_absolute_difference_in_changes_between_members_as_percent_of_their_mean_size": 1.9}, "HSE06 against r²SCAN": {"on_each_member's_sign": {"agree": 3, "disagree": 0}, "on_each_pair's_order": {"agree": 2, "disagree": 0, "too_close_to_tell": 1}, "mean_difference": -0.1, "mean_absolute_difference_as_percent_of_the_mean_size": 1.9, "mean_absolute_difference_in_changes_between_members_as_percent_of_their_mean_size": 1.4}}}]}